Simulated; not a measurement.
{"formula": "C18H12BeN2O2S2", "space_group": "Aea2", "property": "electric field gradients and quadrupole couplings", "method": {"name": "r²SCAN+rVV10", "program": "dft", "known_error": "In our tests on 74 crystals, 83 quadrupole couplings of various elements lay typically 10% from the measured ones, and within 25% four times in five, though small ones can be far off."}, "notes": ["The gradients are for atoms at rest. Vzz is the tensor's principal value of largest size. A coupling is the size of eQVzz/h, for the isotope's tabulated quadrupole moment Q (Stone, IAEA, INDC(NDS)-0833, 2021). A site's number counts its element's sites in the structure's order.", "Our tests had no ²H, and no ¹⁴N in a molecule. Where water or a CH₃, NH₃ or NH₄ group turns, a measured coupling is an average, and can be far smaller.", "The remaining notes are on the crystal's structure and ground state.", "In a crystal of molecules, the gap in r²SCAN+rVV10 was typically 35 to 45% narrower than by G₀W₀ in our tests."], "values": {"sites": {"N": {"Vzz_1e21_V_per_m2": -5.38, "asymmetry": 0.59, "Vzz_axis": "at 58° to its shortest bond (to C)", "isotope": "14N", "quadrupole_coupling_size_MHz": 2.66, "highest_NQR_line_MHz": 2.39}, "H1": {"Vzz_1e21_V_per_m2": 2.88, "asymmetry": 0.06, "isotope": "2H", "quadrupole_coupling_size_MHz": 0.199, "highest_NQR_line_MHz": 0.152}, "H2": {"Vzz_1e21_V_per_m2": 2.91, "asymmetry": 0.07, "isotope": "2H", "quadrupole_coupling_size_MHz": 0.201, "highest_NQR_line_MHz": 0.155}, "H3": {"Vzz_1e21_V_per_m2": 2.91, "asymmetry": 0.08, "isotope": "2H", "quadrupole_coupling_size_MHz": 0.201, "highest_NQR_line_MHz": 0.155}, "H4": {"Vzz_1e21_V_per_m2": 2.82, "asymmetry": 0.06, "isotope": "2H", "quadrupole_coupling_size_MHz": 0.195, "highest_NQR_line_MHz": 0.149}, "H5": {"Vzz_1e21_V_per_m2": 2.89, "asymmetry": 0.08, "isotope": "2H", "quadrupole_coupling_size_MHz": 0.2, "highest_NQR_line_MHz": 0.154}, "H6": {"Vzz_1e21_V_per_m2": 2.92, "asymmetry": 0.08, "isotope": "2H", "quadrupole_coupling_size_MHz": 0.201, "highest_NQR_line_MHz": 0.155}, "Be": {"Vzz_1e21_V_per_m2": -0.28, "asymmetry": 0.13, "isotope": "9Be", "quadrupole_coupling_size_MHz": 0.352, "highest_NQR_line_MHz": 0.177}, "C1": {"Vzz_1e21_V_per_m2": -3.01, "asymmetry": 0.65}, "C2": {"Vzz_1e21_V_per_m2": 3.21, "asymmetry": 0.15}, "C3": {"Vzz_1e21_V_per_m2": 2.09, "asymmetry": 0.33}, "C4": {"Vzz_1e21_V_per_m2": 2.22, "asymmetry": 0.15}, "C5": {"Vzz_1e21_V_per_m2": -1.34, "asymmetry": 0.5}, "C6": {"Vzz_1e21_V_per_m2": 2.83, "asymmetry": 0.32}, "C7": {"Vzz_1e21_V_per_m2": -2.25, "asymmetry": 0.3}, "C8": {"Vzz_1e21_V_per_m2": -2.61, "asymmetry": 0.21}, "C9": {"Vzz_1e21_V_per_m2": -2.17, "asymmetry": 0.33}, "O": {"Vzz_1e21_V_per_m2": 13.7, "asymmetry": 0.57, "isotope": "17O", "quadrupole_coupling_size_MHz": 8.47, "highest_NQR_line_MHz": 2.41}, "S": {"Vzz_1e21_V_per_m2": 16.1, "asymmetry": 0.45, "isotope": "33S", "quadrupole_coupling_size_MHz": 27.0, "highest_NQR_line_MHz": 14.0}}}, "structure": {"cell": {"a": 10.049, "b": 13.873, "c": 11.163}, "sites": [["N", "8b", 0.1303, 0.042, 0.0019], ["H", "8b", 0.0604, 0.1018, 0.2219], ["H", "8b", 0.1425, 0.2701, 0.2188], ["H", "8b", 0.1374, 0.4418, 0.8461], ["H", "8b", 0.1181, 0.0092, 0.6927], ["H", "8b", 0.1743, 0.4167, 0.603], ["H", "8b", 0.248, 0.3167, 0.965], ["Be", "4a", 0, 0, 0.9164], ["C", "8b", 0.0027, 0.1771, 0.8421], ["C", "8b", 0.0102, 0.1565, 0.2746], ["C", "8b", 0.0571, 0.2501, 0.2726], ["C", "8b", 0.1001, 0.3685, 0.8445], ["C", "8b", 0.1148, 0.2028, 0.9135], ["C", "8b", 0.1614, 0.2981, 0.9121], ["C", "8b", 0.1775, 0.131, 0.9872], ["C", "8b", 0.1889, 0.0362, 0.6281], ["C", "8b", 0.2047, 0.4893, 0.581], ["O", "8b", 0.0454, 0.4106, 0.3388], ["S", "8b", 0.1801, 0.1507, 0.5706]], "relaxed_in": "r²SCAN+rVV10", "starting_structure": "a measured one from the Crystallography Open Database"}, "ground_state": {"method": "r²SCAN+rVV10", "program": "dft", "energy_above_hull_meV_per_atom": 217, "magnetic_order": "none"}, "notes_on_the_results": {"notes": ["By Löwdin's projections, N's p orbital along the axis of Vzz holds 1.46 electrons, and the two across it 1.23 each on average. These counts move charge from anions to cations, so they compare only between sites with like neighbours, and to about 0.03 electron. In our tests such counts followed large changes of a gradient, but not always those of about 10%."]}, "run_times": {"this_property": ["r²SCAN+rVV10 single point with electric field gradients (74 atoms, 60 k-points): 40 s on 16 vCPUs (Intel Xeon).", "r²SCAN+rVV10 single point (74 atoms, 60 k-points): 79 s on 16 vCPUs (Intel Xeon).", "Together these used 32 vCPU-minutes."]}}